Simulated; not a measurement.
{"formula": "Y3TiPt12", "space_group": "P4/mmm", "property": "plasma frequency and Fermi velocity", "method": {"name": "r²SCAN", "program": "The DFT code and BoltzTraP2 26.3.1", "known_error": "In our tests on 28 metals, its plasma frequencies missed the measured ones by 13% in the median and were mostly too high, most of all in the magnets Fe and FeSn, at 1.7 and 2.6 times the measured."}, "notes": ["BoltzTraP2 interpolated the bands from 1309 irreducible k-points. The sums over the Fermi surface are at 300 K, without spin–orbit coupling. The plasma frequency is Drude's, unscreened. All electrons are taken to have one mean free path λ, which isn't calculated. Correlations that make electrons heavier are left out."], "structure": {"cell": {"a": 4.052, "c": 16.212}, "sites": [["Y", "1a", 0, 0, 0], ["Y", "2g", 0, 0, 0.2542], ["Ti", "1b", 0, 0, 0.5], ["Pt", "1c", 0.5, 0.5, 0], ["Pt", "1d", 0.5, 0.5, 0.5], ["Pt", "2h", 0.5, 0.5, 0.2571], ["Pt", "4i", 0, 0.5, 0.1281], ["Pt", "4i", 0, 0.5, 0.3863]], "relaxed_in": "r²SCAN", "starting_structure": "a calculated one from the Alexandria database"}, "values": {"plasma_frequency_eV": 3.55, "rms_fermi_velocity_1e5_m_per_s": 3.65, "resistivity_times_mean_free_path_1e-16_ohm_m2": 16.5, "lowest_plasma_frequency_eV": 2.91, "highest_plasma_frequency_eV": 3.84, "resistivity_times_mean_free_path_along_best_axis_1e-16_ohm_m2": 13.9, "resistivity_times_mean_free_path_along_worst_axis_1e-16_ohm_m2": 26.1}, "ground_state": {"method": "r²SCAN", "program": "dft", "energy_above_hull_meV_per_atom": 2, "magnetic_order": "none"}, "notes_on_the_results": {"notes": ["The plasma frequency is 3.84 eV in the ab plane and 2.91 along c, with a root mean square of 3.55. On their own k-mesh, these sums have 0.60 states per eV and atom at the Fermi level.", "The resistivity times λ is 13.9 × 10⁻¹⁶ Ω m² in the ab plane and 26.1 along c, with a harmonic mean of 16.5."]}, "run_times": {"this_property": ["r²SCAN single point with band energies, 10 runs (16 atoms, 196 k-points): from 9 s (bands at 40 k-points) to 77 s (bands at 320 k-points) on 16 vCPUs, summing to 6.2 min.", "BoltzTraP2, band interpolation and Boltzmann transport, 5 runs (16 atoms): from 4 s (12 bands, 40 irreducible k-points) to 15 s (12 bands, 1,309 irreducible k-points) on 4 vCPUs (AMD EPYC), summing to 36 s.", "Together these used 1.7 vCPU-hours."]}}